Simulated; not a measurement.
{"material": "amorphous SiO₂/largely crystalline HfO₂ with an oxide layer of 50% Ba and 50% Ca", "family": "dipole layers between amorphous silica and largely crystalline hafnia", "design": {"dopant": "Ca", "codopant": "Ba", "share": 50}, "added_cations_1e14_per_cm2": {"Ba": 3.63, "Ca": 3.63}, "method": "Learned potentials made this structure. NEP89 quenched the two films, and PET-MAD relaxed them, and then, with every mass set to 25 u, melted the middle of the stack at 5000 K, held it at 3200 K for 4.5 ps, cooled it to 1400 K in 9 ps and then to 100 K, and relaxed it. r²SCAN at 500 eV (PAW, Γ point, dipole correction) then relaxed it for up to 12 steps, towards 0.12 eV/Å. Atoms tagged 0 stayed where the potentials put them, and those tagged 2 moved as one body. The undoped stacks' and crystalline oxides' values were calculated beforehand in the DFT code, with the same PAW files. A threshold shift is the vacuum step of a blank, which is the same stack with a layer of HfO₂, less this stack's.", "check_against_measurements": "This method missed its check: for six elements, differences between mean shifts were 0.32 V off, where 0.25 was allowed and predicting no change gives 0.44. That supports a large change's direction, and not its size. The other quantities are unchecked. No measured shift was compared for Ba. No measured shift was compared for Ca.", "limits": "There is no silicon channel, gate metal or fixed charge, and the layer was put at the interface by hand. The potentials have no explicit long-range electrostatics. PET-MAD's energies favour large dipoles more than r²SCAN's do, so it probably exaggerates differences between layers. The slab's free faces can set its gap. The melt's height is fixed by an assumed volume for each oxide, which the added thickness mostly repeats.", "note": "This is one small glass. Its step scatters from glass to glass by 0.6 to 1.2 V, depending on the layer, so only the mean of many is a prediction. A state's shares are as the DFT code divides it among the atoms, and another division would give other shares.", "zero_of_the_shifts": "The blank only adds HfO₂ to HfO₂, which should shift nothing, yet its vacuum step lies 0.26 ± 0.05 V from that of the stack with no layer, for an unknown cause. So the zero of these shifts is unsure by about that much, and those from the blank were mostly more negative than the measured ones.", "threshold_shift_of_all_cells_V": {"mean": -1.093, "standard_error": 0.077, "cells": 128, "mean_from_the_stack_with_no_layer": -0.828}, "r2SCAN": {"vacuum_step_hafnia_less_silica_eV": -0.325, "slab_gap_eV": 4.158, "highest_filled_state_shares": {"O": 0.95, "Si": 0.04, "Hf": 0.0, "Ca": 0.0, "Ba": 0.01}, "lowest_empty_state_shares": {"O": 0.61, "Si": 0.08, "Hf": 0.14, "Ca": 0.07, "Ba": 0.11}, "threshold_shift_V": -1.283, "largest_force_left_eV_per_angstrom": 0.1, "dopants": {"Ba": {"effective_coordination_number": 5.51, "oxygen_bond_angstrom": 2.698, "share_of_its_oxygens_on_Si": 0.79, "share_of_its_oxygens_on_Hf": 0.29}, "Ca": {"effective_coordination_number": 4.68, "oxygen_bond_angstrom": 2.347, "share_of_its_oxygens_on_Si": 0.17, "share_of_its_oxygens_on_Hf": 0.83}}, "Si_O_Si_bridges": 42, "oxygens_on_one_Si": 12, "O_O_bonds": 0}, "structure_from_the_learned_potentials": {"cell_angstrom": [10.5, 10.5, 29.0], "elements": "O O O Si O Si O Si O O O Si Si O Si O Si O O Si O O O Si Si O O O Si Si O Si O Si O Si O Si O Si O O Si O Si O O O O Si O O O O O O O O O O Si O Si O Si O O O O O Si O Hf Hf O Hf O O O O O O Hf O Hf Hf O Hf O Hf O O O O O Hf Hf Hf O O Hf O Hf O O O O Hf Hf O O O Hf O O O Hf O O Hf O O O Hf O O O O O O Hf O Hf O O O Hf O O Hf O O Hf O Ca Ba O O Ca O Ca O O Ba Ca O O Ba O Ba", "tags": "1110100110100011111010010000001110010101011001001011010100111100100011102221121221221211112211121112121211212121221211222122212121112122121212211111111111111111", "positions_angstrom": [[2.412, 6.08, 9.894], [3.344, 0.169, 12.027], [4.434, 0.546, 9.778], [3.048, 6.274, 8.441], [5.96, 6.005, 10.076], [3.704, 4.766, 5.976], [3.866, 1.414, 7.486], [1.998, 0.906, 15.079], [9.024, 10.299, 11.961], [5.513, 8.206, 5.361], [6.579, 8.134, 12.733], [8.765, 9.824, 6.294], [5.03, 0.634, 8.303], [2.208, 0.648, 5.537], [2.176, 8.295, 14.21], [3.349, 1.716, 14.595], [5.682, 7.282, 9.028], [5.006, 3.658, 14.182], [8.326, 1.415, 9.829], [8.962, 6.721, 6.485], [4.32, 8.358, 11.338], [8.94, 5.704, 7.764], [10.147, 10.12, 5.449], [2.933, 9.186, 11.439], [7.987, 1.631, 8.28], [7.657, 6.452, 5.514], [0.04, 3.918, 8.922], [5.44, 9.821, 7.411], [5.764, 9.775, 5.804], [8.961, 4.293, 8.561], [1.975, 9.902, 14.417], [4.345, 2.748, 15.466], [1.414, 1.508, 9.002], [3.611, 1.467, 5.886], [2.461, 5.691, 5.373], [5.932, 8.783, 11.458], [8.666, 0.412, 7.483], [6.008, 3.073, 12.966], [1.766, 6.825, 7.619], [1.168, 10.416, 9.061], [6.324, 6.992, 7.558], [8.006, 4.392, 9.848], [4.672, 0.864, 11.342], [6.371, 1.542, 8.353], [6.106, 6.777, 5.953], [7.068, 2.054, 13.462], [8.414, 3.063, 7.631], [5.112, 5.533, 5.55], [2.108, 9.424, 10.037], [1.471, 6.856, 6.01], [6.39, 8.49, 9.887], [10.225, 10.093, 9.722], [4.819, 0.511, 5.209], [5.918, 10.412, 11.766], [8.879, 8.308, 6.89], [6.461, 4.444, 12.122], [3.632, 4.993, 7.596], [3.628, 3.132, 5.563], [2.08, 8.268, 12.504], [10.425, 1.969, 11.025], [9.446, 0.674, 10.741], [5.447, 1.779, 16.105], [1.202, 9.896, 5.956], [1.726, 8.403, 5.476], [7.246, 5.332, 10.949], [1.096, 9.805, 7.56], [4.09, 7.516, 8.639], [7.354, 10.024, 5.477], [4.929, 2.37, 11.852], [2.039, 3.48, 10.733], [0.879, 2.786, 9.953], [10.402, 6.494, 5.743], [4.096, 9.478, 23.357], [9.353, 9.474, 23.369], [5.243, 0.726, 23.791], [5.453, 9.279, 19.529], [4.006, 4.533, 19.578], [0.317, 2.474, 21.972], [2.226, 0.586, 16.631], [5.568, 5.977, 21.972], [5.239, 4.228, 23.786], [6.632, 7.692, 20.17], [4.092, 5.975, 23.356], [8.099, 2.474, 21.786], [7.414, 1.222, 17.519], [1.434, 0.726, 22.254], [1.151, 4.299, 20.11], [4.754, 6.979, 16.444], [3.49, 2.298, 18.782], [10.264, 5.869, 19.547], [0.32, 9.475, 21.974], [8.094, 5.977, 21.785], [0.903, 0.772, 20.068], [0.972, 2.679, 18.093], [6.011, 5.951, 17.787], [1.429, 7.724, 22.25], [7.536, 8.362, 16.991], [5.21, 2.699, 19.788], [9.149, 4.239, 19.222], [2.803, 0.73, 23.73], [2.229, 0.866, 18.525], [10.496, 7.72, 23.784], [5.416, 6.016, 19.702], [5.239, 7.726, 23.788], [4.186, 7.612, 19.917], [8.936, 1.224, 18.98], [8.057, 0.726, 23.748], [10.46, 7.037, 16.444], [4.093, 2.475, 23.359], [5.788, 0.732, 20.135], [2.842, 5.972, 21.767], [0.828, 5.545, 17.865], [1.43, 4.224, 22.252], [2.848, 9.486, 21.769], [6.412, 2.746, 18.282], [5.574, 9.478, 21.977], [10.198, 2.562, 19.703], [7.326, 10.174, 16.122], [2.799, 4.227, 23.725], [9.351, 2.471, 23.369], [0.314, 5.972, 21.969], [9.124, 7.198, 18.262], [8.054, 7.726, 23.742], [6.684, 4.226, 22.268], [10.496, 4.222, 23.787], [6.435, 4.309, 20.253], [2.846, 2.473, 21.768], [3.44, 3.754, 16.419], [2.8, 7.728, 23.72], [1.162, 8.438, 17.427], [2.468, 7.936, 18.791], [3.252, 6.337, 17.707], [9.348, 5.972, 23.368], [7.331, 9.66, 18.6], [8.053, 4.225, 23.742], [8.103, 9.483, 21.786], [2.545, 4.251, 18.261], [0.0, 0.723, 23.789], [0.994, 7.566, 20.092], [6.688, 0.727, 22.272], [3.379, 9.788, 18.967], [5.573, 2.476, 21.978], [6.684, 7.727, 22.269], [5.255, 8.572, 17.453], [8.065, 6.934, 13.882], [5.288, 10.144, 14.575], [8.54, 2.423, 16.498], [3.629, 7.832, 14.845], [9.39, 9.559, 19.804], [8.364, 6.273, 11.591], [10.465, 3.439, 16.098], [6.525, 7.264, 15.541], [9.365, 5.43, 15.833], [8.997, 0.595, 14.257], [7.732, 4.49, 17.402], [0.702, 1.775, 14.803], [1.057, 7.274, 14.721], [3.502, 4.992, 11.809], [9.063, 8.26, 15.683], [0.024, 7.244, 10.165]]}, "structure_after_r2SCAN": {"cell_angstrom": [10.5, 10.5, 29.0], "elements": "O O O Si O Si O Si O O O Si Si O Si O Si O O Si O O O Si Si O O O Si Si O Si O Si O Si O Si O Si O O Si O Si O O O O Si O O O O O O O O O O Si O Si O Si O O O O O Si O Hf Hf O Hf O O O O O O Hf O Hf Hf O Hf O Hf O O O O O Hf Hf Hf O O Hf O Hf O O O O Hf Hf O O O Hf O O O Hf O O Hf O O O Hf O O O O O O Hf O Hf O O O Hf O O Hf O O Hf O Ca Ba O O Ca O Ca O O Ba Ca O O Ba O Ba", "tags": "1110100110100011111010010000001110010101011001001011010100111100100011102221121221221211112211121112121211212121221211222122212121112122121212211111111111111111", "positions_angstrom": [[2.415, 6.088, 9.894], [3.335, 0.325, 11.992], [4.403, 0.616, 9.757], [3.048, 6.274, 8.441], [5.986, 6.071, 10.065], [3.704, 4.766, 5.976], [3.866, 1.414, 7.486], [1.714, 1.352, 14.782], [9.023, 10.288, 11.931], [5.513, 8.206, 5.361], [6.516, 8.186, 12.606], [8.765, 9.824, 6.294], [5.03, 0.634, 8.303], [2.208, 0.648, 5.537], [1.898, 8.706, 14.05], [3.153, 2.061, 14.413], [5.676, 7.317, 9.012], [4.958, 3.862, 14.079], [8.331, 1.431, 9.827], [8.962, 6.721, 6.485], [4.259, 8.49, 11.298], [8.94, 5.704, 7.764], [10.147, 10.12, 5.449], [2.908, 9.364, 11.364], [7.987, 1.631, 8.28], [7.657, 6.452, 5.514], [0.04, 3.918, 8.922], [5.44, 9.821, 7.411], [5.764, 9.775, 5.804], [8.961, 4.293, 8.561], [1.614, 10.314, 14.174], [4.13, 3.067, 15.333], [1.364, 1.565, 8.905], [3.611, 1.467, 5.886], [2.461, 5.691, 5.373], [5.874, 8.895, 11.381], [8.666, 0.412, 7.483], [5.982, 3.198, 12.929], [1.766, 6.825, 7.619], [1.154, 10.48, 9.016], [6.324, 6.992, 7.558], [7.999, 4.411, 9.842], [4.667, 0.995, 11.294], [6.371, 1.542, 8.353], [6.106, 6.777, 5.953], [6.95, 2.116, 13.47], [8.414, 3.063, 7.631], [5.112, 5.533, 5.55], [2.161, 9.554, 9.936], [1.471, 6.856, 6.01], [6.324, 8.59, 9.813], [10.233, 10.119, 9.704], [4.819, 0.511, 5.209], [5.903, 10.522, 11.698], [8.879, 8.308, 6.89], [6.502, 4.537, 12.102], [3.632, 4.993, 7.596], [3.628, 3.132, 5.563], [1.925, 8.538, 12.369], [10.448, 1.966, 10.994], [9.454, 0.685, 10.73], [5.13, 2.037, 16.056], [1.202, 9.896, 5.956], [1.726, 8.403, 5.476], [7.272, 5.402, 10.918], [1.096, 9.805, 7.56], [4.09, 7.516, 8.639], [7.354, 10.024, 5.477], [4.924, 2.503, 11.788], [2.077, 3.448, 10.689], [0.883, 2.805, 9.921], [10.402, 6.494, 5.743], [3.799, 10.039, 23.085], [9.056, 10.034, 23.097], [4.945, 1.286, 23.519], [5.133, 9.823, 19.275], [3.685, 5.03, 19.35], [0.019, 3.034, 21.7], [1.735, 1.091, 16.364], [5.271, 6.538, 21.7], [4.942, 4.789, 23.514], [6.298, 8.22, 19.903], [3.795, 6.535, 23.084], [7.801, 3.034, 21.514], [7.074, 1.697, 17.286], [1.136, 1.286, 21.982], [0.873, 4.834, 19.856], [4.512, 7.438, 16.25], [3.191, 2.807, 18.508], [9.987, 6.395, 19.353], [0.022, 10.036, 21.702], [7.797, 6.538, 21.513], [0.618, 1.319, 19.806], [0.657, 3.222, 17.829], [5.754, 6.462, 17.608], [1.131, 8.285, 21.978], [7.27, 8.781, 16.841], [4.915, 3.245, 19.517], [8.867, 4.781, 19.023], [2.505, 1.291, 23.457], [1.912, 1.399, 18.248], [10.198, 8.28, 23.512], [5.054, 6.555, 19.486], [4.941, 8.286, 23.515], [3.846, 8.182, 19.69], [8.629, 1.757, 18.763], [7.76, 1.286, 23.475], [10.195, 7.483, 16.254], [3.796, 3.035, 23.086], [5.477, 1.282, 19.849], [2.544, 6.532, 21.495], [0.561, 6.087, 17.664], [1.133, 4.784, 21.979], [2.55, 10.047, 21.497], [6.121, 3.298, 18.018], [5.276, 10.039, 21.705], [9.896, 3.089, 19.455], [7.116, 10.589, 15.949], [2.502, 4.787, 23.453], [9.053, 3.032, 23.096], [0.016, 6.533, 21.696], [8.839, 7.69, 18.044], [7.756, 8.287, 23.47], [6.387, 4.787, 21.996], [10.198, 4.783, 23.514], [6.12, 4.868, 19.989], [2.549, 3.034, 21.496], [3.239, 4.179, 16.165], [2.502, 8.288, 23.447], [0.883, 8.933, 17.126], [2.172, 8.459, 18.518], [3.004, 6.81, 17.504], [9.051, 6.532, 23.096], [7.037, 10.171, 18.397], [7.755, 4.785, 23.47], [7.805, 10.044, 21.514], [2.253, 4.751, 18.016], [-0.297, 1.283, 23.517], [0.696, 8.14, 19.823], [6.391, 1.287, 21.999], [3.075, 10.322, 18.633], [5.276, 3.036, 21.706], [6.386, 8.287, 21.997], [4.988, 9.061, 17.213], [7.952, 7.095, 13.832], [5.125, 10.469, 14.443], [8.24, 2.86, 16.276], [3.34, 8.299, 14.712], [9.102, 10.12, 19.566], [8.398, 6.352, 11.529], [10.141, 3.827, 15.77], [6.287, 7.668, 15.369], [9.104, 5.859, 15.592], [8.963, 0.674, 14.206], [7.454, 4.976, 17.232], [0.491, 2.285, 14.384], [0.754, 7.686, 14.508], [3.479, 4.993, 11.806], [8.779, 8.661, 15.488], [0.05, 7.351, 10.283]]}, "run_times": ["melt and quench of 2 cells with the learned potential PET-MAD, 64 runs (160 atoms): 1,966 to 6,242 s each on 4 vCPUs (AMD EPYC, Intel Xeon).", "r²SCAN relaxation, 128 runs (160 atoms): 118 to 1,112 s each on 16 vCPUs (AMD EPYC, Intel Xeon).", "HSE06 single point, 4 runs (160 atoms): 519 to 1,405 s each on 16 vCPUs (AMD EPYC, Intel Xeon)."]}